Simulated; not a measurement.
{"formula": "Mg3AgZn", "space_group": "Pmmn", "property": "electric field gradients and quadrupole couplings", "method": {"name": "r²SCAN", "program": "dft", "known_error": "In our tests on 74 crystals, 83 quadrupole couplings of various elements lay typically 10% from the measured ones, and within 25% four times in five, though small ones can be far off."}, "notes": ["The gradients are for atoms at rest. Vzz is the tensor's principal value of largest size. A coupling is the size of eQVzz/h, for the isotope's tabulated quadrupole moment Q (Stone, IAEA, INDC(NDS)-0833, 2021). A site's number counts its element's sites in the structure's order."], "caution": "Some of these results are doubtful; see the notes after them.", "structure": {"origin_choice": 2, "cell": {"a": 4.485, "b": 7.855, "c": 5.55}, "sites": [["Mg", "2a", 0.25, 0.25, 0.2469], ["Mg", "4e", 0.25, 0.0573, 0.7523], ["Ag", "2b", 0.25, 0.75, 0.4833], ["Zn", "2b", 0.25, 0.75, 0.0215]], "relaxed_in": "r²SCAN", "starting_structure": "a calculated one from the Alexandria database"}, "values": {"sites": {"Mg1": {"Vzz_1e21_V_per_m2": 2.28, "asymmetry": 0.25, "isotope": "25Mg", "quadrupole_coupling_size_MHz": 11.0, "highest_NQR_line_MHz": 3.25}, "Mg2": {"Vzz_1e21_V_per_m2": -0.68, "asymmetry": 0.54, "isotope": "25Mg", "quadrupole_coupling_size_MHz": 3.29, "highest_NQR_line_MHz": 0.938}, "Ag": {"Vzz_1e21_V_per_m2": -4.79, "asymmetry": 0.98}, "Zn": {"Vzz_1e21_V_per_m2": 3.13, "asymmetry": 0.64, "Vzz_axis": "along b", "isotope": "67Zn", "quadrupole_coupling_size_MHz": 9.22, "highest_NQR_line_MHz": 2.59}}}, "ground_state": {"method": "r²SCAN", "program": "dft", "energy_above_hull_meV_per_atom": 55, "magnetic_order": "none"}, "notes_on_the_results": {"notes": ["At Mg1, Mg2 and Ag, a coarser mesh of k-points may change the gradient by up to a quarter, or by 0.04 × 10²¹ V/m² where it is small.", "Where the asymmetry is near 1, Vzz's sign and axis say little."]}, "run_times": {"this_property": ["r²SCAN single point with electric field gradients, 2 runs (10 atoms): 19 s (972 k-points) and 30 s (2,002 k-points) on 16 vCPUs (Intel Xeon)."]}}